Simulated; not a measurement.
{"formula": "Mg2ZnAl", "space_group": "Amm2", "property": "electric field gradients and quadrupole couplings", "method": {"name": "r²SCAN", "program": "dft", "known_error": "In our tests on 74 crystals, 83 quadrupole couplings of various elements lay typically 10% from the measured ones, and within 25% four times in five, though small ones can be far off."}, "notes": ["The gradients are for atoms at rest. Vzz is the tensor's principal value of largest size. A coupling is the size of eQVzz/h, for the isotope's tabulated quadrupole moment Q (Stone, IAEA, INDC(NDS)-0833, 2021). A site's number counts its element's sites in the structure's order."], "caution": "Some of these results are doubtful; see the notes after them.", "structure": {"cell": {"a": 4.353, "b": 3.196, "c": 10.716}, "sites": [["Mg", "2a", 0, 0, 0], ["Mg", "2b", 0.5, 0, 0.3332], ["Zn", "2a", 0, 0, 0.7367], ["Al", "2b", 0.5, 0, 0.603]], "relaxed_in": "r²SCAN", "starting_structure": "a calculated one from the Alexandria database"}, "values": {"sites": {"Mg1": {"Vzz_1e21_V_per_m2": 0.22, "asymmetry": 0.78, "isotope": "25Mg", "quadrupole_coupling_size_MHz": 1.06, "highest_NQR_line_MHz": 0.29}, "Mg2": {"Vzz_1e21_V_per_m2": -0.34, "asymmetry": 0.51, "isotope": "25Mg", "quadrupole_coupling_size_MHz": 1.62, "highest_NQR_line_MHz": 0.463}, "Zn": {"Vzz_1e21_V_per_m2": 4.61, "asymmetry": 0.41, "isotope": "67Zn", "quadrupole_coupling_size_MHz": 13.6, "highest_NQR_line_MHz": 3.95}, "Al": {"Vzz_1e21_V_per_m2": 2.06, "asymmetry": 0.3, "Vzz_axis": "along b", "isotope": "27Al", "quadrupole_coupling_size_MHz": 7.31, "highest_NQR_line_MHz": 2.16}}}, "ground_state": {"method": "r²SCAN", "program": "dft", "energy_above_hull_meV_per_atom": 43, "magnetic_order": "none"}, "notes_on_the_results": {"notes": ["By Löwdin's projections, Al's p orbital along the axis of Vzz holds 0.91 electrons, and the two across it 1.24 each on average. These counts move charge from anions to cations, so they compare only between sites with like neighbours, and to about 0.03 electron. In our tests such counts followed large changes of a gradient, but not always those of about 10%.", "At Mg1, Mg2 and Zn, a coarser mesh of k-points may change the gradient by up to a quarter, or by 0.04 × 10²¹ V/m² where it is small."]}, "run_times": {"this_property": ["r²SCAN single point with electric field gradients, 2 runs (4 atoms): 14 s (5,400 k-points) and 27 s (13,824 k-points) on 16 vCPUs (AMD EPYC).", "r²SCAN single point (4 atoms, 3,000 k-points): 32 s on 4 vCPUs (AMD EPYC).", "Together these used 13 vCPU-minutes."]}}